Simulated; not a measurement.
{"formula": "Na3PS4", "space_group": "P-42_1c", "property": "the optical frequencies, with the atoms that move in each", "method": {"name": "lattice dynamics at Γ, starting from the crystal as relaxed in revTPSS", "program": "VASP 6.6.1", "run_in": "revTPSS", "as_run": ["VASP calculated the vibrations at Γ from displacements in revTPSS, for the relaxed crystal."], "in_general": "The harmonic frequencies at the zone centre of the primitive cell are calculated in the ground state's own method and magnetic order, for a metal or an insulator. They leave out the longitudinal shift, anharmonicity and the rest of the zone, so they can't show that a crystal is stable. Against 15 or more crystals' measurements, r²SCAN's and HSE06's highest frequency was typically 2 or 3% off, more if soft. Our DFT code gives the force constants, or VASP the forces on displaced atoms, from which our own scripts take them. The scripts impose the crystal's symmetry and the acoustic sum rule, and find the modes."}, "notes": ["VASP calculated the vibrations at Γ from displacements in revTPSS, for the relaxed crystal."], "values": {"lowest_optical_vibration_at_Γ_in_cm⁻¹": 28, "highest_vibration_at_Γ_without_the_longitudinal_shift_in_cm⁻¹": 550}, "structure": {"cell": {"a": 6.954, "c": 7.109}, "sites": [["Na", "2a", 0, 0, 0], ["Na", "4d", 0, 0.5, 0.0785], ["P", "2b", 0, 0, 0.5], ["S", "8e", 0.1525, 0.1902, 0.3341]], "relaxed_in": "revTPSS", "starting_structure": "a measured one from the Crystallography Open Database"}, "notes_on_the_results": {"notes": ["Optical vibrations at Γ in cm⁻¹, each with the element that has the largest share of its kinetic energy: 28 (×2, 66% Na), 71 (86% Na), 77 (×2, 66% Na), 92 (84% Na), 93 (57% S), 94 (×2, 48% S), 114 (×2, 64% S), 121 (59% S), 130 (×2, 62% S), 144 (88% S), 152 (×2, 83% Na), 154 (89% Na), 157 (×2, 79% Na), 171 (82% Na), 172 (57% Na), 176 (82% Na), 195 (×2, 73% Na), 198 (×2, 76% Na), 204 (98% S), 205 (99% S), 218 (98% S), 221 (100% S), 261 (83% S), 261 (88% S), 272 (×2, 82% S), 274 (×2, 85% S), 398 (100% S), 399 (100% S), 517 (63% P), 518 (×2, 63% P), 548 (65% P), 550 (×2, 65% P). In a polar crystal these are the transverse frequencies.", "Each element's frequency in cm⁻¹, if one of its atoms moved in every primitive cell, all in step, with the other atoms held, as a root mean square over sites and directions: Na 145, P 440 and S 260. The root mean square of all the frequencies at Γ, with the three acoustic ones as zero, is 256 cm⁻¹."]}, "run_times": {"this_calculation": ["VASP, revTPSS forces in one displaced cell for Γ phonons, 13 runs (16 atoms, 48 k-points): 90 s to 4.6 min each on 16 vCPUs, summing to 34 min."]}}